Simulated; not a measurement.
{"formula": "Fe2Co3Pt", "space_group": "P-1", "property": "plasma frequency and Fermi velocity", "method": {"name": "r²SCAN", "program": "The DFT code and BoltzTraP2 26.3.1", "known_error": "In our tests on 28 metals, its plasma frequencies missed the measured ones by 13% in the median and were mostly too high, most of all in the magnets Fe and FeSn, at 1.7 and 2.6 times the measured."}, "notes": ["BoltzTraP2 interpolated the bands from 5748 irreducible k-points. The sums over the Fermi surface are at 300 K, without spin–orbit coupling. The plasma frequency is Drude's, unscreened. All electrons are taken to have one mean free path λ, which isn't calculated. Correlations that make electrons heavier are left out.", "These are the figures of the magnetic order that is given, and can change much with that order.", "The remaining notes are on the crystal's structure and ground state.", "r²SCAN puts the magnetic metals Cr, Fe and Co too low in energy beside many of their compounds, so one that has been made can seem unstable, most of all where that element is among its competing phases.", "r²SCAN can give a metal moments that are too large, or that the real one lacks, and can choose the wrong order."], "structure": {"cell": {"a": 5.121, "b": 5.141, "c": 5.851, "alpha": 77.1, "beta": 76.1, "gamma": 88.17}, "sites": [["Fe", "2i", 0.0886, 0.0824, 0.1687], ["Fe", "2i", 0.0937, 0.5841, 0.1629], ["Co", "2i", 0.2598, 0.753, 0.5008], ["Co", "2i", 0.4102, 0.4184, 0.8351], ["Co", "2i", 0.413, 0.918, 0.8389], ["Pt", "2i", 0.249, 0.2522, 0.5009]], "relaxed_in": "r²SCAN", "starting_structure": "a calculated one from the Alexandria database"}, "values": {"plasma_frequency_eV": 5.6, "rms_fermi_velocity_1e5_m_per_s": 4.82, "resistivity_times_mean_free_path_1e-16_ohm_m2": 10.8, "lowest_plasma_frequency_eV": 5.4, "highest_plasma_frequency_eV": 5.84, "resistivity_times_mean_free_path_along_best_axis_1e-16_ohm_m2": 9.53, "resistivity_times_mean_free_path_along_worst_axis_1e-16_ohm_m2": 12.2, "spin_polarisation_of_current_percent": 69}, "ground_state": {"method": "r²SCAN", "program": "dft", "energy_above_hull_meV_per_atom": 128, "magnetic_order": "ferromagnetic"}, "notes_on_the_results": {"notes": ["The plasma frequency is 5.84 eV at 12° from [1−10], 5.55 at 17° from [11−1] and 5.40 at 13° from c, with a root mean square of 5.60.", "The resistivity times λ is 9.53 × 10⁻¹⁶ Ω m² at 11° from b, 10.9 at 16° from the normal to the ab plane and 12.2 at 12° from a, with a harmonic mean of 10.8.", "The mean plasma frequency is 5.15 eV for the majority spin and 2.19 eV for the minority spin, which add in squares. In these sums the two spins have 0.13 and 0.49 states per eV and atom, with root-mean-square velocities of 9.63 and 2.12 × 10⁵ m/s. With one relaxation time, the current's spin polarisation is 69%, in favour of the majority spin."]}, "run_times": {"this_property": ["r²SCAN single point with band energies, 36 runs (12 atoms, 672 k-points, spin-polarised): from 54 s (bands at 244 k-points) to 6.3 min (bands at 302 k-points) on 16 vCPUs, summing to 66 min.", "BoltzTraP2, band interpolation and Boltzmann transport, 3 runs (12 atoms): from 42 s (16 bands, 244 irreducible k-points) to 52 s (17 bands, 1,948 irreducible k-points) on 4 vCPUs (Intel Xeon), summing to 2.3 min.", "BoltzTraP2, band interpolation and Boltzmann transport (12 atoms, 17 bands, 5,748 irreducible k-points): 1.9 min on 32 vCPUs (Intel Xeon).", "Together these used 19 vCPU-hours."]}}